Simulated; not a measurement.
{"formula": "NiCl2", "space_group": "R-3m", "property": "relaxed structure and ground state", "method": {"name": "r²SCAN+U+rVV10 (U = 2.4 eV on Ni)", "program": "dft", "in_general": "The crystal is relaxed with density functional theory in a plane-wave PAW code, using r²SCAN+U+rVV10, with spin. That is r²SCAN, a meta-GGA functional, with the nonlocal rVV10 term for dispersion forces and Dudarev's U of 1.4 eV on Ti, 1 eV on V, 1 eV on Cr, 1.7 eV on Mn, 2.5 eV on Fe, 2.3 eV on Co, 2.4 eV on Ni, 2.7 eV on Mo and 3 eV on W. DFT starts from a learned potential's guess (PET-MAD or PET-OMat) where that lies near the starting structure, and from the starting structure too where the guess goes far. A few collinear magnetic orders are tried wherever a moment survives, and the relaxation keeps the starting symmetry unless such an order, or an order of the orbitals, lowers it. All this is at 0 K, for perfectly ordered crystals, without zero-point energy or spin–orbit coupling. Each U acts on the metal's d orbitals, made orthogonal to its neighbours' orbitals. Shinagawa et al. fitted the values to oxides' enthalpies and cathodes' voltages (2026, arXiv:2611.35542), and we refitted V's and Fe's to measured enthalpies, since theirs act on other orbitals and are too strong on these. With a U the d electrons can settle in several states. So where a magnetic ion's electrons have a choice of orbitals, or a magnet has little or no gap, the DFT code searches for the lowest state within the cell. Where its orbitals have less symmetry than the crystal, the atoms are free to follow. Bonding puts some charge into orbitals that are formally empty, most often under 0.4 of an electron for each orbital and spin, but up to about 0.75 in those that point at the anions around trivalent or tetravalent Mn or Ni. So a d shell's printed occupations add up to more than its ion's count, by about 0.3 for a divalent ion in an oxide, 1 for a trivalent one, 2 for a tetravalent one, and 2 to 4.5 where it is formally empty.", "caveats": ["The reference energies of O₂, F₂, Cl₂ and each metal with a U, and most values of U, were fitted to measured formation enthalpies, which may have included this crystal's."]}, "structure": {"cell": {"a": 3.467, "c": 17.231}, "sites": [["Ni", "3a", 0, 0, 0], ["Cl", "6c", 0, 0, 0.2562]], "relaxed_in": "r²SCAN+U+rVV10 (U = 2.4 eV on Ni)", "starting_structure": "a measured one from the Crystallography Open Database", "before_relaxation": {"space_group": "R-3m", "cell": {"a": 3.483, "c": 17.4}, "sites": [["Ni", "3a", 0, 0, 0], ["Cl", "6c", 0, 0, 0.2551]]}}, "values": {"volume_Å3_per_atom": 19.93, "density_g_per_cm3": 3.6, "formation_energy_eV_per_atom": -1.039, "band_gap_eV": 3.19, "least_direct_gap_eV": 3.32, "magnetic_order": "antiferromagnetic", "net_spin_moment_μB_per_formula_unit": 0.0, "largest_atomic_spin_moment_μB": 1.67}, "measured": ["Measured at an unlisted temperature: a = 3.483 Å and c = 17.400 Å (Ferrari et al., Acta Crystallographica 16, 846, 1963; COD 2310380). The relaxed volume is 1.9% smaller. In the measured cell, the relaxed fractional coordinates put every atom within 0.02 Å of its measured place."], "notes_on_the_results": {"notes": ["Relaxed NiCl₂: space group R-3m, 3 atoms in the primitive cell, 19.93 Å³ per atom, 3.60 g/cm³", "Neighbours: Ni has 6 Cl at 2.40 Å [NiCl₆ octahedron]. Cl has 3 Ni at 2.40 Å. The shortest Ni–Ni distance is 3.47 Å.", "The strongest bonds, judged by their lengths, form layers, and the shortest contact between those is Cl–Cl at 3.68 Å.", "Formation energy: −1.039 eV per atom, from Ni's fitted energy and Cl₂'s fitted energy.", "Magnetism: antiferromagnetic, with no net moment. Spins are parallel out to 6.01 Å, and opposed in all of the Ni–Ni pairs at 6.08 Å and in none at 6.93 Å. The spins form alternating (001) layers, 5.7 Å apart. The moments within atomic spheres, whose radii are about 0.4 of each atom's shortest bond and so grow with it, are Ni ±1.67, Cl ±0.14 μB.", "This is the lowest state found from eight collinear starts. On the structure relaxed from parallel spins, rougher runs with fewer k-points give the states these energies in meV per Ni, by the share of Ni–Ni pairs that are opposed: this order (none at 3.47 Å, none at 6.01 Å and all at 6.09 Å), −1.2; parallel, 0; 1/3 at 3.47 Å, 2/3 at 6.01 Å and 1/6 at 6.09 Å, +3.9; 2/3 at 3.47 Å, 1/3 at 6.01 Å and 1/3 at 6.09 Å, +10.8. With each relaxed and with the full k-points, this state lies 1.2 meV per Ni below parallel spins. The list leaves out further states, from +11.4 up.", "Occupations of the d shells' natural orbitals, out of 1 for each spin, with U = 2.4 eV on Ni: Ni, majority 1.00 × 5 and minority 1.00 × 3, 0.18 × 2.", "Band gap (r²SCAN+U+rVV10): 3.19 eV, indirect. The least direct gap is 3.32 eV. That is in the zone of the magnetic cell, which is twice as large as the crystal's primitive cell and folds its bands."]}, "run_times": {"this_calculation": ["r²SCAN+U+rVV10 single point, 10 runs: from 3 s (3 atoms, 108 k-points, light settings) to 21 s (6 atoms, 64 k-points, spin-polarised, light settings) on 4 vCPUs (Intel Xeon), summing to 1.7 min.", "r²SCAN+U+rVV10 single point (12 atoms, 64 k-points, spin-polarised, light settings): 6 s on 16 vCPUs (Intel Xeon).", "r²SCAN+U+rVV10 relaxation, 2 runs (3 atoms, 196 k-points, spin-polarised): 40 s (10 steps) and 44 s (2 steps) on 4 vCPUs (Intel Xeon).", "r²SCAN+U+rVV10 relaxation, 2 runs (spin-polarised): 8 s (3 atoms, 784 k-points, 2 steps) and 27 s (6 atoms, 392 k-points, 5 steps) on 16 vCPUs (Intel Xeon).", "r²SCAN+U+rVV10 single point with band energies, 2 runs (6 atoms, 392 k-points, spin-polarised): 7 s (bands at 60 k-points) and 7 s (bands at 51 k-points) on 16 vCPUs (Intel Xeon).", "r²SCAN+U+rVV10 single point with band energies (6 atoms, 392 k-points, bands at 26 k-points, spin-polarised): 15 s on 4 vCPUs (Intel Xeon).", "Together these used 28 vCPU-minutes."]}}